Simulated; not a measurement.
{"formula": "NiUSe3", "space_group": "Pnma", "property": "surface energy and work function", "of": {"face": "(1 0 1)", "termination": "2 Se, with U at 0.14 Å beneath it as cut"}, "method": {"name": "r²SCAN on a slab", "program": "dft", "known_error": "In our r²SCAN tests on four faces of Fe and Ni, work functions were 0.25 to 1.0 eV too low, and Fe's mean surface energy matched measurement; other magnets' are untested."}, "notes": ["The slab was started in the crystal's magnetic order, and no other was tried at the face.", "Its f electrons can settle in other orbitals than the crystal's, which isn't checked directly. In our tests that moved a metal's surface energy by about 0.1 J/m², and made an oxide's far too high.", "The surface stress is rough: in our test on one face of a metal, it went from 0.8 to 1.9 N/m with the mesh and the thickness.", "The moments are sizes, for each element's outermost atoms, however deep those lie. Each is within a sphere whose radius is about 0.4 of its atom's shortest bond, so a change in that bond at the face changes the value by that alone.", "The cut breaks 11.4 U–Se (2.91 to 3.05 Å) and 4.6 Ni–Se (2.96 Å) bonds per nm², for the two new faces together.", "The slab is bare and stoichiometric. A learned potential (PET-OMat) chose its cut and starting positions, from which r²SCAN relaxed it, with its middle held. A reconstruction may have been missed, and no other thickness was tried.", "The values leave out spin–orbit coupling.", "The remaining notes are on the crystal's structure and ground state.", "A partly filled 5f shell has several states in r²SCAN, and a calculation can end in one that is up to 0.1 eV per atom above the lowest, with another gap and another ranking of the magnetic orders.", "The ground state's moments on uranium are the spins alone, without the orbital moments that spin–orbit coupling brings. The real moments on uranium, and their order, may be quite different, or they may vanish.", "r²SCAN puts the filled 5f levels of uranium too high and the empty ones too low, which can close a gap, and then makes its magnetic order unreliable.", "r²SCAN can give a metal moments that are too large, or that the real one lacks, and can choose the wrong order."], "caution": "Some of these results are doubtful; see the notes after them.", "structure": {"cell": {"a": 7.921, "b": 8.762, "c": 6.157}, "sites": [["Ni", "4a", 0, 0, 0], ["U", "4c", 0.1232, 0.25, 0.4274], ["Se", "4c", 0.4567, 0.25, 0.6366], ["Se", "8d", 0.1571, 0.5485, 0.6797]], "relaxed_in": "r²SCAN", "starting_structure": "a calculated one from the Materials Project", "slab": {"atoms": 60, "thickness_A": 14.6, "surface_cell": {"a": 8.76, "b": 10.03, "gamma": 90.0}}}, "values": {"surface_energy_J_per_m2": 0.51, "work_function_eV": 4.47, "tensile_surface_stress_averaged_over_directions_N_per_m": 0.3, "outer_atoms_move_out_from_slab_middle_A": {"Se": 0.03}, "moment_within_spheres_of_topmost_atoms_μB": {"U": 2.09}, "their_moment_within_spheres_in_the_crystal_μB": {"U": 2.03}}, "ground_state": {"method": "r²SCAN", "program": "dft", "energy_above_hull_meV_per_atom": 45, "magnetic_order": "ferromagnetic", "kind_of_order_is_decided_in_this_method": false}, "notes_on_the_results": {"notes": ["Relaxed in a learned potential, the crystal itself gains a little by distorting, which may have lowered this surface energy by up to 0.02 J/m².", "The remaining notes are on the crystal's structure and ground state.", "Another structure of this formula, one built by analogy with a form of MnUSe₃, in space group Cmcm, lies 27 meV per atom below the crystal.", "The magnetic order is undecided, since the lowest states are too close to rank with confidence.", "The ground state's bands, in r²SCAN, touch or overlap only slightly, and that functional can close a real gap.", "Spin–orbit coupling takes the ground state's density of states at the Fermi level from 0.08 to 0.14 per eV per atom."]}, "run_times": {"this_property": ["The learned potential PET-OMat, first guess at the structure, which DFT may not use (20 atoms): 10 s on 4 vCPUs (AMD EPYC).", "The learned potential PET-OMat, screening and relaxations of candidate slabs, 4 runs (at most 96 atoms): from 65 s (1 face) to 7.0 min (12 faces) on 16 vCPUs (AMD EPYC), summing to 11 min.", "r²SCAN relaxation in a fixed cell, 5 runs (spin-polarised, cell with vacuum): from 6.9 min (60 atoms, 20 k-points, 7 steps) to 34 min (60 atoms, 16 k-points, 11 steps) on 16 vCPUs (Intel Xeon), summing to 93 min.", "r²SCAN single point, 8 runs (spin-polarised): from 2.6 min (20 atoms, 504 k-points) to 30 min (60 atoms, 36 k-points, cell with vacuum) on 16 vCPUs (Intel Xeon), summing to 95 min.", "Together these used 53 vCPU-hours.", "These runs were for 5 cuts of its faces together."]}}